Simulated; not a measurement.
{"formula": "Ba2PdPuO6", "space_group": "R-3", "property": "Bader charges", "method": {"name": "r²SCAN+U (U = 1 eV on Pu), with Bader's analysis of the density", "program": "our DFT code", "known_error": "In our tests on over 100 crystals, our DFT code's and VASP's mean charges of an element differed by 0.01 e in the median, and by about 0.3 e at most, in perchlorates, where our DFT code's match a calculation with all the electrons."}, "notes": ["A Bader charge is not an oxidation state: in a salt it's usually smaller, and in an alloy it also counts how the atoms share the space.", "Our own script averages the atoms' charges, and gives any maximum of the density on a bond between two like atoms of a non-metal or metalloid to those atoms.", "The values leave out spin–orbit coupling.", "The remaining notes are on the crystal's structure and ground state.", "An order of f orbitals can distort a crystal far more here than it really does.", "With spin–orbit coupling a gap in r²SCAN+U is usually too narrow, so it needn't be nearer the real one than the gap without.", "r²SCAN+U can choose the wrong magnetic order, or give one to a crystal that really has none."], "caution": "The crystal's structure or ground state is in some doubt; see the notes after the results.", "values": {"mean_charges_e": {"Ba": 1.59, "Pd": 1.47, "Pu": 2.38, "O": -1.17}, "mean_basin_volumes_Å3": {"Ba": 22.4, "Pd": 10.9, "Pu": 14.9, "O": 12.8}}, "structure": {"cell": {"a": 5.943, "c": 14.493}, "sites": [["Ba", "6c", 0, 0, 0.2494], ["Pd", "3a", 0, 0, 0], ["Pu", "3b", 0, 0, 0.5], ["O", "18f", 0.015, 0.4814, 0.7479]], "relaxed_in": "r²SCAN+U (U = 1 eV on Pu)", "starting_structure": "a calculated one from the Open Quantum Materials Database"}, "ground_state": {"method": "r²SCAN+U", "program": "our DFT code", "energy_above_hull_meV_per_atom": 9, "magnetic_order": "ferromagnetic", "kind_of_order_is_decided_in_this_method": false}, "notes_on_the_results": {"notes": ["The remaining notes are on the crystal's structure and ground state.", "The crystal's relaxation began in space group Fm-3m with 10 atoms in the primitive cell, and didn't keep that symmetry.", "The ground state's moments on plutonium are the spins alone, without the orbital moments that spin–orbit coupling brings. The real moments on plutonium, and their order, may be quite different, or they may vanish.", "The magnetic order is undecided, since the lowest states are too close to rank with confidence.", "The gap depends on the order: in r²SCAN+U and on the same k-points, another state, with opposed spins and no net moment, has a gap that is 0.09 eV wider."]}, "run_times": {"this_property": ["Our DFT code, r²SCAN+U single point with Bader charges (10 atoms, 320 k-points, spin-polarised): 70 s on 16 vCPUs (Intel Xeon)."]}}